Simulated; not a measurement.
{"formula": "Sr3Ta4O12", "space_group": "Im-3", "property": "plasma frequency and Fermi velocity", "method": {"name": "r²SCAN", "program": "The DFT code and BoltzTraP2 26.3.1", "known_error": "In our tests on 28 metals, its plasma frequencies missed the measured ones by 13% in the median and were mostly too high, most of all in the magnets Fe and FeSn, at 1.7 and 2.6 times the measured."}, "notes": ["BoltzTraP2 interpolated the bands from 117 irreducible k-points. The sums over the Fermi surface are at 300 K, without spin–orbit coupling. The plasma frequency is Drude's, unscreened. All electrons are taken to have one mean free path λ, which isn't calculated. Correlations that make electrons heavier are left out."], "values": {"plasma_frequency_eV": 3.8, "rms_fermi_velocity_1e5_m_per_s": 6.33, "resistivity_times_mean_free_path_1e-16_ohm_m2": 21.7}, "structure": {"cell": {"a": 7.988}, "sites": [["Sr", "6b", 0, 0.5, 0.5], ["Ta", "8c", 0.25, 0.25, 0.25], ["O", "24g", 0, 0.2496, 0.2619]], "relaxed_in": "r²SCAN", "starting_structure": "a calculated one from the Alexandria database"}, "ground_state": {"method": "r²SCAN", "program": "dft", "energy_above_hull_meV_per_atom": 26, "magnetic_order": "none"}, "notes_on_the_results": {"notes": ["On their own k-mesh, these sums have 0.19 states per eV and atom at the Fermi level."]}, "run_times": {"this_property": ["r²SCAN single point with band energies (19 atoms, 6×6×6 k-mesh, bands at 23 k-points): 14 s on 4 vCPUs (AMD EPYC).", "r²SCAN single point with band energies, 4 runs (19 atoms, 6×6×6 k-mesh): from 10 s (bands at 57 k-points) to 31 s (bands at 320 k-points) on 16 vCPUs (AMD EPYC), summing to 84 s.", "BoltzTraP2, band interpolation and Boltzmann transport, 3 runs (19 atoms, 3 bands): from 5 s (23 irreducible k-points) to 6 s (117 irreducible k-points) on 4 vCPUs (AMD EPYC), summing to 16 s.", "Together these used 24 vCPU-minutes."]}}